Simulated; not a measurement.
{"formula": "CuBSe2", "space_group": "I-42d", "property": "point defect", "of": {"defect": "Si on B's site"}, "method": {"name": "DD-RSH-CAM supercell at one k-point, with the atoms held where r²SCAN left them after a search in PBEsol, and corrected for its size", "program": "VASP 6.6.1, with our DFT code for the band gap and the permittivities, our DFT code for the step to the valence-band top, and pydefect 0.10.1 for the correction", "known_error": "Seventeen donors' levels were 0.19 eV from measured ones on average, but the six deeper than 0.1 eV were 0.4 off and the worst 1.7. Any check of this hybrid's levels against measurement, here or in the notes, used r²SCAN's step from the supercell's highest filled level to the valence-band top. None was repeated with the hybrid's own step, which is used here. That step is calculated in our DFT code, and is taken to be the same in VASP."}, "notes": ["Only the nearest neighbours are listed, so longer bonds may be left out.", "The remaining notes are on the crystal's structure and ground state.", "r²SCAN puts Cu's and Ag's filled d levels too high, so such a compound's gap is typically 0.6 to 1.1 eV too narrow, and can close."], "values": {"host_band_gap_eV": 2.65, "stable_charges": [1, -1], "transition_levels": [{"charges": "+1/-1", "above_valence_band_eV": 1.85, "below_conduction_band_eV": 0.8}]}, "structure": {"cell": {"a": 5.287, "c": 9.67}, "sites": [["Cu", "4a", 0, 0, 0], ["B", "4b", 0, 0, 0.5], ["Se", "8d", 0.2963, 0.25, 0.125]], "relaxed_in": "r²SCAN", "starting_structure": "a calculated one from the Materials Project"}, "ground_state": {"method": "r²SCAN", "program": "our DFT code", "energy_above_hull_meV_per_atom": 42, "magnetic_order": "none"}, "notes_on_the_results": {"notes": ["Charges from +1 to −3 were calculated, in a supercell of 48 atoms whose images lie 9.7 Å apart. There, at one mean-value k-point, away from Γ, VASP relaxed 18 defect structures with PBEsol, and then, with r²SCAN, the best at each charge that the defect held. A relaxation stops, often at its first step in the second functional, once it is predicted to gain under 4 meV more in the first or 8 meV in the second, and that gain is counted. One that runs out of steps may have up to 50 meV left. The size correction (after Kumagai and Oba) uses a static permittivity of 9.9.", "VASP then ran DD-RSH-CAM on five of the defect's structures and on the perfect cell, with the atoms held. Those are the states that were stable in r²SCAN or might become so, and the hybrid hasn't tested any other charge. The valence-band top is the perfect cell's highest level, moved by DD-RSH-CAM's own step from its k-point to the true top, and the gap of 2.7 eV is DD-RSH-CAM's by our DFT code. The step from the perfect cell's highest filled level to the valence-band top is 0.46 eV, by two DD-RSH-CAM runs in our DFT code on r²SCAN's structures: the perfect supercell at its one k-point, and the crystal's own cell on a k-mesh. Having only one k-point shifts that level, usually downwards through the exact exchange, and counting the step from it cancels that error. DD-RSH-CAM's share of exact exchange falls from 100% at short range to 11% at long range, which is the inverse of the crystal's electronic permittivity, and is half way between at 0.4 Å. In our tests DD-RSH-CAM gives Cu₂O its measured gap, but makes those of CuCl, CuBr and CuI 0.5 to 0.8 eV too wide.", "As the Fermi level rises through the gap, the defect's charge goes from +1 to −1. (+1/−1) lies 1.85 eV above the valence-band top and 0.80 eV below the conduction-band bottom. It takes more than one electron at once (negative U), and there the charge 0 lies 0.54 eV higher.", "Counting from the valence-band top, the study from r²SCAN's energies, in HSE06's gap of 2.4 eV, has (+1/−1) at 1.60 eV. That puts (+1/−1) 0.79 eV below HSE06's conduction-band bottom.", "At a charge of +1, it has 4 Se at 2.27 Å, where B had 4 Se at 2.09 Å. At a charge of −1, it has 3 Se at 2.36 to 2.40 Å and 2 Cu at 2.37 to 2.46 Å, where B had 4 Se at 2.09 Å, and lies 1.6 Å off the site."]}, "run_times": {"this_property": ["Our DFT code, r²SCAN DFPT permittivity and Born charges with their ground state (8 atoms, 5×5×5 k-mesh, 5×5×5 k-mesh for the density and further k-points of its own for the field's response): 31 s on 4 vCPUs (AMD EPYC).", "Our DFT code, RPA@r²SCAN dielectric matrix at one q-point with its ground state (8 atoms, 9 k-points, 1,213 empty bands, 150 eV screening cutoff): 27 s on 16 vCPUs (AMD EPYC).", "Our DFT code, DD-RSH-CAM single point (8 atoms, 75 k-points): 21 s on 16 vCPUs (AMD EPYC).", "Our DFT code, DD-RSH-CAM's screened stand-in single point with band energies (8 atoms, 75 k-points, bands at 2 k-points): 42 s on 16 vCPUs (AMD EPYC).", "Our DFT code, r²SCAN single point (8 atoms, 75 k-points): 4 s on 4 vCPUs (AMD EPYC).", "Our DFT code, HSE06 single point with band energies (8 atoms, 75 k-points, bands at 2 k-points): 17 s on 16 vCPUs (AMD EPYC).", "Our DFT code, r²SCAN single point with band energies (8 atoms, 147 k-points, bands at 4 k-points): 13 s on 4 vCPUs (AMD EPYC).", "Our DFT code, r²SCAN DFPT Γ-point phonons, permittivity and Born charges with their ground state (8 atoms, 5×5×5 k-mesh, 5×5×5 k-mesh for the density and further k-points of its own for the field's response): 31 s on 16 vCPUs (Intel Xeon).", "pydefect, finite-size charge corrections, 27 runs: 2 to 3 s each on 4 vCPUs (Intel Xeon), summing to 55 s.", "Our DFT code, DD-RSH-CAM single point of the perfect supercell for the step to the valence-band top (48 atoms, 1 k-point): 19 s on 16 vCPUs (Intel Xeon).", "Our DFT code, DD-RSH-CAM single point with band edges for the step to the valence-band top (8 atoms, 180 k-points): 31 s on 16 vCPUs (Intel Xeon).", "Its runs, timed or not, include those on the perfect crystal, and the semilocal search for the defect's structures."]}}